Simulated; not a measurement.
{"formula": "Sr2Pd6ZnB", "space_group": "R-3m", "property": "orbital make-up of the electronic states", "method": {"name": "r²SCAN, with Löwdin's projections of the states", "program": "our DFT code", "known_error": "In our tests on 61 crystals, our DFT code and VASP agreed within 0.05 eV on a centre and 1 point on a share nine times in ten, but another choice of orbitals often changes a share by 10 to 60% of itself, and typically moves a centre by 0.1 eV, or by 0.3 for an early metal's d and 0.7 for a metal's p."}, "notes": ["Our DFT code projects the states on free atoms' orbitals, made orthogonal by Löwdin's method, and our own script averages over energy, so counts and shares are approximate.", "A shell's centre is the mean energy of the middle 80% of its filled states, over all its element's atoms, and its marks are the means around their 10% and 90% points. Its count includes its share of the bonds, so a formally empty shell has one too.", "In our tests against measurement (in arXiv:1505.05245 and arXiv:2007.11150), r²SCAN put the d states of Zn and Cd 1.6 to 3.2 eV too high.", "Energies are from the Fermi level, and states are counted down to −12 eV, or −17 for Zn 3d and B 2p. A shell may have gaps between its marks, so its centre is a mean and needn't be a level. Weight in a distant band can pull a mark far out, and the centre too.", "Densities of states are of both spins, and are converged to about 5%, except beside narrow peaks and in dips. Those at the Fermi level are averaged over about 0.1 eV, so beside a steep edge they take in its tail.", "The rest of the states lies in shells that aren't named, such as most elements' outer s, or in no orbital, as between the atoms. Most metals' empty p shells aren't projected on, so their neighbours' counts and shares take in part of that weight.", "The empty d shell of Sr is projected on for the shares, and not for the counts.", "The d shell of Sr is wide enough to take in part of the neighbours' states, so its weight at the Fermi level can be too high."], "structure": {"cell": {"a": 5.835, "c": 18.835}, "sites": [["Sr", "6c", 0, 0, 0.2789], ["Pd", "18h", 0.1593, 0.8407, 0.1068], ["Zn", "3a", 0, 0, 0], ["B", "3b", 0, 0, 0.5]], "relaxed_in": "r²SCAN", "starting_structure": "a calculated one from the Alexandria database"}, "values": {"filled_shells": {"Pd 4d": {"electrons_per_atom": 9.5, "centre_eV": -2.88, "lower_mark_eV": -4.7, "upper_mark_eV": -1.6}, "Zn 3d": {"electrons_per_atom": 10.0, "centre_eV": -7.19, "lower_mark_eV": -7.3, "upper_mark_eV": -6.7}, "B 2p": {"electrons_per_atom": 2.4, "centre_eV": -4.56, "lower_mark_eV": -6.1, "upper_mark_eV": -0.7}}, "states_at_the_fermi_level_per_eV_per_atom": 0.28, "mean_states_per_eV_per_atom_in_ranges_from_the_fermi_level": {"−1.5 to 0 eV": 0.48, "−0.3 to 0 eV": 0.25, "0 to 0.3 eV": 0.3, "0 to 1.5 eV": 0.36}, "shares_at_the_fermi_level_percent": {"Pd 4d": 27, "Sr 4d": 17, "B 2p": 17, "the rest": 39}, "states_at_the_fermi_level_per_eV_per_atom_of_its_element": {"Sr 4d": 0.24, "Pd 4d": 0.13, "Zn 3d": 0.008, "B 2p": 0.47}}, "ground_state": {"method": "r²SCAN", "program": "our DFT code", "energy_above_hull_meV_per_atom": 33, "magnetic_order": "none"}, "notes_on_the_results": {"notes": ["Within 1.5 eV of the Fermi level the density of states, per eV and atom and averaged over about 0.1 eV, is highest (1.28) at the lower end of that range. Within 1.5 eV of the Fermi level it is lowest (0.12) at −0.65 eV."]}, "run_times": {"this_property": ["Our DFT code, r²SCAN single point with density of states, 2 runs (10 atoms, 7×7×7 k-mesh, 14×14×14 k-mesh for the density of states): 22 to 23 s each on 16 vCPUs (AMD EPYC).", "Of these, the runs added for the analysis of the shells (methods run: r²SCAN) used 5.9 vCPU-minutes.", "Of these, the runs added for the analysis of the Fermi level (methods run: r²SCAN) used 6.1 vCPU-minutes.", "A calculation may also rest on runs that weren't added for it."]}}